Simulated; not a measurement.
{"formula": "BaSrZn2In2", "space_group": "P-3m1", "property": "electric field gradients and quadrupole couplings", "method": {"name": "r²SCAN", "program": "dft", "known_error": "In our tests on 74 crystals, 83 quadrupole couplings of various elements lay typically 10% from the measured ones, and within 25% four times in five, though small ones can be far off."}, "notes": ["The gradients are for atoms at rest. Vzz is the tensor's principal value of largest size. A coupling is the size of eQVzz/h, for the isotope's tabulated quadrupole moment Q (Stone, IAEA, INDC(NDS)-0833, 2021).", "Spin–orbit coupling is left out, which can move the gradients at and beside In. In our tests it moved some heavy elements' by next to nothing, and Bi's in Bi₂Se₃ by over half."], "caution": "Some of these results are doubtful; see the notes after them.", "values": {"sites": {"Ba": {"Vzz_1e21_V_per_m2": -3.48, "asymmetry": 0.0, "isotope": "137Ba", "quadrupole_coupling_size_MHz": 19.9, "highest_NQR_line_MHz": 9.93}, "Sr": {"Vzz_1e21_V_per_m2": 3.1, "asymmetry": 0.0, "isotope": "87Sr", "quadrupole_coupling_size_MHz": 22.8, "highest_NQR_line_MHz": 3.81}, "Zn": {"Vzz_1e21_V_per_m2": 6.08, "asymmetry": 0.0, "isotope": "67Zn", "quadrupole_coupling_size_MHz": 17.9, "highest_NQR_line_MHz": 5.38}, "In": {"Vzz_1e21_V_per_m2": 14.9, "asymmetry": 0.0, "Vzz_axis": "along c", "isotope": "115In", "quadrupole_coupling_size_MHz": 278, "highest_NQR_line_MHz": 46.3}}}, "structure": {"cell": {"a": 4.907, "c": 8.355}, "sites": [["Ba", "1a", 0, 0, 0], ["Sr", "1b", 0, 0, 0.5], ["Zn", "2d", "1/3", "2/3", 0.2963], ["In", "2d", "1/3", "2/3", 0.7121]], "relaxed_in": "r²SCAN", "starting_structure": "a calculated one from the Alexandria database"}, "ground_state": {"method": "r²SCAN", "program": "dft", "energy_above_hull_meV_per_atom": 34, "magnetic_order": "none"}, "notes_on_the_results": {"notes": ["By Löwdin's projections, In's p orbital along the axis of Vzz holds 0.79 electrons, and the two across it 0.99 each on average. These counts move charge from anions to cations, so they compare only between sites with like neighbours, and to about 0.03 electron. In our tests an imbalance of under 0.2 electron followed the gradient poorly.", "At Ba, Sr and Zn, a coarser mesh of k-points may change the gradient by up to a quarter, or by 0.04 × 10²¹ V/m² where it is small."]}, "run_times": {"this_property": ["r²SCAN single point with electric field gradients (6 atoms, 2,890 k-points): 13 s on 16 vCPUs (AMD EPYC).", "r²SCAN single point with electric field gradients (6 atoms, 1,352 k-points): 25 s on 4 vCPUs (AMD EPYC).", "r²SCAN single point (6 atoms, 600 k-points): 17 s on 4 vCPUs (AMD EPYC).", "Together these used 6.3 vCPU-minutes."]}}